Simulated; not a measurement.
{"material": "amorphous Ta₅₀Bi₂₆Nb₂₄ oxide", "nominal_atomic_percent": {"Bi": 8.02, "Nb": 7.41, "O": 69.14, "Ta": 15.43}, "how_its_cells_were_made": "The learned potential PET-MAD-S 1.6 cooled 6 melts of about 99 atoms (starting temperature 4200 to 4400 K) at 93 to 98 K/ps, with its pressure corrected to DFT's, to 45% of their starting temperature, and then to 300 K in a few ps. VASP, in r²SCAN+rVV10 without spin, then relaxed each glass's atoms and volume at 0 K. Springs kept the hot anions from pairing. So fast a quench leaves more disorder than a real glass has, and the composition may really crystallise or unmix.", "cell": "Number 1 of 6. One cell's values scatter about the glass's.", "atoms_in_the_cell": {"Bi": 8, "Nb": 7, "O": 67, "Ta": 15}, "structure": {"method": "A learned potential's quench, last relaxed in r²SCAN+rVV10 by our DFT code.", "cubic_cell_side_angstrom": 11.131, "positions_angstrom": {"Bi": [[8.5, 8.63, 2.18], [0.98, 5.93, 10.5], [5.8, 4.12, 9.13], [7.17, 1.35, 0.16], [11.09, 5.12, 3.43], [6.02, 7.75, 6.91], [4.27, 3.54, 2.06], [1.47, 2.11, 4.69]], "Nb": [[3.82, 6.99, 9.27], [5.76, 9.21, 10.84], [5.84, 6.63, 3.76], [3.05, 0.6, 1.21], [2.89, 6.45, 4.24], [10.4, 3.38, 0.75], [9.92, 10.92, 9.17]], "O": [[8.49, 3.22, 0.18], [10.87, 3.0, 3.54], [8.22, 6.59, 7.74], [1.81, 2.86, 8.53], [9.38, 4.15, 7.74], [0.43, 9.01, 3.67], [8.15, 1.99, 2.79], [10.62, 10.38, 6.81], [6.31, 0.11, 3.72], [6.06, 3.89, 0.88], [0.61, 5.14, 8.09], [1.81, 7.9, 0.23], [4.61, 9.93, 5.29], [10.09, 6.76, 9.48], [8.97, 0.3, 10.6], [6.06, 9.59, 1.54], [7.87, 8.49, 0.07], [3.95, 9.87, 10.85], [10.6, 1.62, 1.31], [2.19, 7.98, 9.05], [2.89, 1.06, 6.73], [7.02, 5.85, 5.07], [6.51, 8.18, 9.05], [3.67, 10.59, 2.66], [8.12, 3.26, 5.06], [10.78, 1.43, 8.77], [10.94, 3.72, 10.17], [8.72, 0.6, 4.82], [7.04, 6.2, 2.25], [4.65, 1.48, 0.89], [2.41, 10.47, 8.5], [0.18, 0.51, 4.15], [11.08, 7.74, 7.02], [8.58, 0.5, 7.77], [6.63, 4.09, 7.25], [4.78, 0.11, 8.0], [1.82, 6.96, 2.65], [1.9, 9.93, 5.83], [0.69, 4.6, 1.37], [2.05, 4.75, 4.23], [10.43, 7.87, 1.39], [9.04, 9.19, 8.71], [6.47, 10.69, 9.9], [7.04, 9.99, 6.83], [2.38, 0.76, 10.46], [5.5, 2.82, 3.65], [4.16, 8.58, 7.63], [4.5, 6.53, 5.32], [3.06, 5.45, 9.95], [7.68, 5.89, 10.51], [9.42, 8.93, 5.15], [1.58, 10.17, 1.1], [9.76, 5.65, 5.74], [9.37, 4.82, 1.8], [6.9, 2.03, 9.23], [6.45, 1.48, 6.24], [4.37, 2.59, 8.92], [6.62, 8.39, 3.93], [4.84, 7.45, 10.76], [0.22, 2.75, 6.31], [4.48, 5.52, 2.95], [0.19, 9.92, 9.96], [4.25, 7.96, 3.31], [9.35, 10.58, 2.28], [4.96, 6.08, 8.07], [2.29, 1.89, 2.22], [1.7, 7.41, 5.25]], "Ta": [[8.32, 7.65, 9.51], [3.49, 10.23, 6.8], [6.59, 0.63, 7.9], [9.87, 1.05, 3.05], [8.81, 10.4, 6.14], [2.02, 9.6, 10.23], [6.92, 1.81, 4.31], [2.97, 1.44, 8.64], [11.08, 3.17, 8.07], [8.05, 4.66, 6.2], [0.96, 8.5, 1.93], [10.25, 6.18, 7.56], [5.13, 9.72, 3.43], [0.33, 8.96, 5.59], [7.64, 4.93, 0.94]]}}, "density": {"method": "The volume that VASP's r²SCAN+rVV10 gave after the learned potential's quench.", "known_error": "It was 4% from the measured density (root mean square) in 45 oxide glasses and dense films.", "g_per_cm3": 7.35}, "thermal_conductivity": {"method": "Calculated by the harmonic theory of Allen and Feldman, in r²SCAN+rVV10 without spin, by our plane-wave PAW DFT code. That relaxed the cell's atoms again at its volume, to 0.003 eV/Å, and found its force constants by perturbation theory, at 500 eV and Γ. They were interpolated to 4×4×4 wavevectors, with the long-ranged forces of the Born charges. A mode's diffusivity sums its couplings to the others by the heat flux, and we gave that sum's delta function a Gaussian's standard deviation of 1 meV, which is four spacings of the lower half of the modes. The modes have Bose–Einstein statistics, and the structure is frozen at every temperature. Anharmonicity, the long free paths of sound waves, any electrons' heat and a film's interfaces are left out.", "known_error": "It usually reads low, and it failed its check on films. For about 55 bulk oxide glasses at room temperature, it gave a median 0.8 of the measured value, and 0.65 to 1.1 for eight in ten. About a quarter of those were measured as diffusivities, which we multiplied by our own heat capacities. For 19 oxide and nitride films the median was 0.8 too, but that range was 0.5 to 1.6, and it predicted the changes between one laboratory's films no better than assuming none. In–Zn and In–Ga–Zn oxides read 0.45 to 0.75, and no oxide of Hf or Zr could be checked. Other temperatures are nearly unchecked, and the cold values can be much lower still, as Si₃N₄'s was at 100 K.", "cautions": ["Some of these results are doubtful; see the notes after them."], "at_300_k_w_per_m_k": 0.67, "along_x_y_and_z_at_300_k_w_per_m_k": [0.703, 0.635, 0.673], "by_temperature_w_per_m_k": {"100 K": 0.339, "150 K": 0.462, "200 K": 0.553, "250 K": 0.62, "300 K": 0.67, "400 K": 0.735, "500 K": 0.773, "600 K": 0.797}, "notes_on_the_results": {"cautions": ["In this cell, some interpolated modes away from Γ are imaginary, and are left out."]}}, "dielectric_response": {"method": "Perturbation theory in r²SCAN+rVV10 by our DFT code, on a shifted 2×2×2 mesh, with the ions' part from the harmonic modes at Γ. One soft mode can dominate that part in a cell.", "known_error": "These weren't themselves checked against measurements. In 356 oxide cells both constants were a median 2% above those of a method in VASP, whose static constant erred by about 25% against measured oxides. That one was 1.6 to 1.8 times too high for five of nine films with much La or Zr, and only 0.4 to 0.6 of the four highest measured constants, those of Nb₂O₅, SrTa₂O₆, LaLuO₃ and a bismuth borate.", "electronic_dielectric_constant": 4.79, "static_dielectric_constant": 30.1, "mean_born_charges_e": {"Bi": 4.71, "Nb": 5.94, "O": -2.63, "Ta": 6.47}}, "run_times": ["r²SCAN+rVV10 relaxation, perturbation theory with a field and Allen–Feldman sums in our DFT code (97 atoms): 709 s on 16 vCPUs (AMD EPYC)."]}